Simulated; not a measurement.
{"formula": "C12H11NO4", "space_group": "P-1", "property": "orbital make-up of the electronic states", "method": {"name": "r²SCAN+rVV10, with Löwdin's projections of the states", "program": "our DFT code", "known_error": "In our tests on 61 crystals, our DFT code and VASP agreed within 0.05 eV on a centre and 1 point on a share nine times in ten, but another choice of orbitals often changes a share by 10 to 60% of itself, and typically moves a centre by 0.1 eV, or by 0.3 for an early metal's d and 0.7 for a metal's p."}, "notes": ["Our DFT code projects the states on free atoms' orbitals, made orthogonal by Löwdin's method, and our own script averages over energy, so counts and shares are approximate.", "A shell's centre is the mean energy of the middle 80% of its filled states, over all its element's atoms, and its marks are the means around their 10% and 90% points. Its count includes its share of the bonds, so a formally empty shell has one too.", "Energies are from the valence-band top, and states are counted down to −12 eV. A shell may have gaps between its marks, so its centre is a mean and needn't be a level. Weight in a distant band can pull a mark far out, and the centre too.", "The shares of the highest filled and the lowest empty state are means over any states that are degenerate with them. Those within 0.3 eV can differ, since a flatter band nearby can outweigh that state.", "The rest of the states lies in shells that aren't named, such as most elements' outer s, or in no orbital, as between the atoms.", "The remaining notes are on the crystal's structure and ground state.", "In a crystal of molecules, the gap in r²SCAN+rVV10 was typically 35 to 45% narrower than by G₀W₀ in our tests."], "caution": "Some of these results are doubtful; see the notes after them.", "structure": {"cell": {"a": 6.877, "b": 8.542, "c": 8.954, "alpha": 90.59, "beta": 104.61, "gamma": 91.59}, "sites": [["C", "2i", 0.1651, 0.2315, 0.4089], ["C", "2i", 0.1737, 0.3507, 0.286], ["C", "2i", 0.2045, 0.3211, 0.5554], ["C", "2i", 0.2158, 0.2776, 0.7054], ["C", "2i", 0.226, 0.0693, 0.3925], ["C", "2i", 0.2455, 0.4764, 0.521], ["C", "2i", 0.2556, 0.9186, 0.011], ["C", "2i", 0.2689, 0.3921, 0.8223], ["C", "2i", 0.2485, 0.636, 0.2864], ["C", "2i", 0.3015, 0.591, 0.6354], ["C", "2i", 0.3125, 0.5455, 0.7868], ["C", "2i", 0.3112, 0.0256, 0.2598], ["H", "2i", 0.1333, 0.8547, 0.9317], ["H", "2i", 0.1823, 0.6189, 0.1631], ["H", "2i", 0.1834, 0.1571, 0.7308], ["H", "2i", 0.2729, 0.3627, 0.9404], ["H", "2i", 0.2916, 0.0091, 0.4995], ["H", "2i", 0.1692, 0.7277, 0.3296], ["H", "2i", 0.299, 0.0237, 0.9581], ["H", "2i", 0.3359, 0.7112, 0.6112], ["H", "2i", 0.3557, 0.6328, 0.8787], ["H", "2i", 0.3868, 0.847, 0.0512], ["H", "2i", 0.4076, 0.6694, 0.3068], ["O", "2i", 0.0202, 0.1049, 0.3667], ["O", "2i", 0.145, 0.3249, 0.148], ["O", "2i", 0.1773, 0.9628, 0.1405], ["O", "2i", 0.4901, 0.0426, 0.2698], ["N", "2i", 0.2226, 0.4914, 0.3618]], "relaxed_in": "r²SCAN+rVV10", "starting_structure": "a measured one from the Crystallography Open Database"}, "values": {"filled_shells": {"C 2p": {"electrons_per_atom": 2.6, "centre_eV": -5.26, "lower_mark_eV": -9.2, "upper_mark_eV": -1.6}, "H 1s": {"electrons_per_atom": 0.7, "centre_eV": -5.51, "lower_mark_eV": -9.2, "upper_mark_eV": -3.0}, "O 2p": {"electrons_per_atom": 4.4, "centre_eV": -4.12, "lower_mark_eV": -7.8, "upper_mark_eV": -1.2}, "N 2p": {"electrons_per_atom": 3.1, "centre_eV": -5.46, "lower_mark_eV": -10.1, "upper_mark_eV": -0.3}}, "shares_within_0.3_eV_of_the_valence_band_top_percent": {"C 2p": 60, "N 2p": 23, "O 2p": 12, "H 1s": 3, "the rest": 1}, "shares_within_0.3_eV_of_the_conduction_band_bottom_percent": {"C 2p": 71, "O 2p": 20, "N 2p": 2, "H 1s": 1, "the rest": 5}, "shares_of_the_highest_filled_state_percent": {"C 2p": 64, "N 2p": 21, "O 2p": 11, "H 1s": 2, "the rest": 1}, "shares_of_the_lowest_empty_state_percent": {"C 2p": 73, "O 2p": 17, "N 2p": 2, "H 1s": 2, "the rest": 6}}, "ground_state": {"method": "r²SCAN+rVV10", "program": "our DFT code", "energy_above_hull_meV_per_atom": 259, "magnetic_order": "none"}, "notes_on_the_results": {"notes": ["What a shell has below the lowest energy that is counted, as in the 2s bands of N, O and F, is left out, so its count can be short. That limit may run through a band here, so the marks and centres of N 2p may depend on it.", "The remaining notes are on the crystal's structure and ground state.", "Its volume ends 7% smaller than in the measured structure from which it began. The calculation leaves out thermal and zero-point expansion."]}, "run_times": {"this_property": ["Our DFT code, r²SCAN+rVV10 single point with density of states (56 atoms, 36 k-points, 441-point k-mesh for the density of states): 2.1 min on 16 vCPUs (AMD EPYC)."]}}